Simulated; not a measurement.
{"formula": "Ag2CdSiSe4", "space_group": "I-42m", "property": "point defect", "of": {"defect": "Cd vacancy"}, "method": {"name": "r²SCAN+rVV10 supercell at one k-point, searched from several starting structures in PBEsol, corrected for its size, and set against HSE06's band edges", "program": "VASP 6.6.1, with our DFT code for the band edges and the permittivity, and pydefect 0.10.1 for the correction", "known_error": "This sort of defect wasn't checked systematically, but donors' levels deeper than 0.1 eV were 0.4 eV from measured ones on average, and anion vacancies' 0.6 eV; formation energies were 0.5 eV off for Schottky and Frenkel pairs, nearly all in halides, and a like calculation of neutral oxygen vacancies was 0.8 eV off."}, "notes": ["Charges from +2 to −2 were calculated, in a supercell of 48 atoms whose images lie 11.0 Å apart. There, at one mean-value k-point, away from Γ, VASP relaxed 29 defect structures with PBEsol, and then, with r²SCAN+rVV10, the best at each charge that the defect held. A relaxation stops, often at its first step in the second functional, once it is predicted to gain under 4 meV more in the first or 8 meV in the second, and that gain is counted. One that runs out of steps may have up to 50 meV left. The size correction (after Kumagai and Oba) uses a static permittivity of 9.1 to 10.7 by axis.", "Only the nearest neighbours are listed, so longer bonds may be left out.", "The remaining notes are on the crystal's structure and ground state.", "Another structure of this formula, one from our own calculations in space group I-4, lies 12 meV per atom below the crystal.", "r²SCAN+rVV10 puts Cu's and Ag's filled d levels too high, so such a compound's gap is typically 0.6 to 1.1 eV too narrow, and can close."], "caution": "Some of these results are doubtful; see the notes after them.", "structure": {"cell": {"a": 5.805, "c": 12.01}, "sites": [["Ag", "4d", 0, 0.5, 0.25], ["Cd", "2a", 0, 0, 0], ["Si", "2b", 0, 0, 0.5], ["Se", "8i", 0.2217, 0.2217, 0.3846]], "relaxed_in": "r²SCAN+rVV10", "starting_structure": "a calculated one, made by putting other elements into a structure from the Materials Project or the Crystallography Open Database and relaxing it with the learned potential PET-OMat"}, "values": {"host_band_gap_eV": 1.4, "stable_charges": [0, -1, -2], "further_charges_may_be_stable": true, "transition_levels": [{"charges": "0/-1", "above_valence_band_eV": null, "below_conduction_band_eV": null}, {"charges": "-1/-2", "above_valence_band_eV": null, "below_conduction_band_eV": null}], "formation_energy_with_fermi_level_at_valence_band_top_eV": {"+2": 1.77, "0": 1.45, "-1": null, "-2": 2.04}, "formation_energy_with_fermi_level_in_mid_gap_eV": 0.64, "growth_for_these_energies": {"favours_the_defect": "most", "chemical_potentials_from_elements_at_0_K_eV": {"Cd": -1.5}, "in_equilibrium_with": ["the phases into which the crystal would decompose, in its place", "elemental Se", "solid SiSe₂ (structure by analogy)", "solid Cd₄SiSe₆ from the Materials Project"]}, "opposite_growth": {"chemical_potentials_from_elements_at_0_K_eV": {"Cd": -1.01}, "in_equilibrium_with": ["the phases into which the crystal would decompose, in its place", "elemental Ag", "solid Ag₈SiSe₆ from Alexandria", "solid Cd₄SiSe₆ from the Materials Project"], "adds_to_formation_energy_eV": 0.49}, "unpaired_electrons": {"0": 0, "-1": 1, "-2": 0}}, "ground_state": {"method": "r²SCAN+rVV10", "program": "our DFT code", "energy_above_hull_meV_per_atom": 30, "magnetic_order": "none"}, "notes_on_the_results": {"notes": ["Aligned by the mean electrostatic potential, HSE06's valence-band top lies 0.38 eV below r²SCAN+rVV10's, and its conduction-band bottom 0.26 eV above r²SCAN+rVV10's, whose gap is 0.76 eV with the supercell's settings. Unless it is said below, a deep level stays put while those edges move, so its depth changes by that edge's shift.", "At a charge of −1 the hole has a wide orbital made of the band's own states, so that hole's energy is counted from the valence-band top, and moves with it from r²SCAN to HSE06. It isn't clear whether one of its orbitals shifts with a band edge from r²SCAN to HSE06, which leaves its donor level, its acceptor level and its level (−1/−2) unsettled.", "At a charge of −2, its 4 nearest Se (at first 2.67 Å away) move about 0.25 Å inwards. At a charge of −1, with one unpaired electron and 50% of the atoms' spin on five Se and three Ag, its 4 nearest Se (at first 2.67 Å away) move about 0.25 Å inwards. At a charge of 0, one Se atom nearby moves 1.0 Å towards the site, and then has 1 Si at 2.42 Å, 1 Se at 2.47 Å and 1 Ag at 2.62 Å, while one other Se atom moves 0.9 Å towards the site.", "At a charge of +2 it or the atoms near it can rearrange, but the best such structure that was found misses being stable by 0.33 eV where it comes nearest: one Se atom nearby moves 3.2 Å, into the empty site, and then has 3 Se at 2.39 to 2.66 Å.", "These energies put the crystal 30 meV per atom above its competing phases of other formulas, which is within the functional's error, so it is taken as level with them, which narrows the chemical potentials' range or fixes them.", "At a charge of −1 the defect can capture an electron from the conduction-band bottom, which frees 1.05 eV. Its luminescence isn't settled, since its level (−1/−2) turns on whether one of its orbitals moves with a band edge, which is in doubt, so these numbers are only for information. The atoms then move, by 2.4 amu^½ Å in mass-weighted distance, and give 0.09 eV to phonons, so the emission peaks at 0.96 eV. Of that relaxation, 0.06 eV is the correction for the cell's size, mostly for the ions' polarisation beyond it. The motion and its forces are only those within the cell. They relax too little within the cell for the phonons' energy to be told from noise, but by a classical estimate the band is 0.16 eV wide at half its height at 300 K. As it came, that energy is 27 meV, for a Huang–Rhys factor of 3.4, which is only for information. The two states' parabolas cross 2.5 eV up, which is the classical barrier to capture without light. Any error in HSE06's gap passes into these energies.", "At a charge of +1 and 0 at least one starting structure didn't settle, or rearranged the whole cell, and is left out. At a charge of 0 or above, the vacancy's holes can bond the anions around it in many ways. So further starting structures brought those anions together, or moved one towards the empty site. The most promising new structures, if any, were also relaxed in r²SCAN+rVV10, and count where it finds them clearly lower. A still lower one isn't ruled out.", "With the Fermi level at the conduction-band bottom, Ag on Cd's site and a distant vacancy of Ag together cost 0.7 eV less, so there this vacancy may turn into such a pair.", "These numbers aren't settled, and are only for information. With the Fermi level at the valence-band top, the formation energy came out at 1.61 eV at a charge of +1 and 1.69 eV at −1. Counted from the valence-band top, the runs put the level (0/−1) at 0.24 eV and the level (−1/−2) at 0.35 eV.", "With the Fermi level less than 0.38 eV below the conduction-band bottom its energy is below zero, so it would form until it had pushed the Fermi level back."]}, "run_times": {"this_property": ["Our DFT code, r²SCAN single point, 2 runs (8 atoms): 8 s (200 k-points) and 9 s (75 k-points) on 4 vCPUs.", "Our DFT code, r²SCAN single point with band energies, 3 runs (8 atoms): from 7 s (5×5×5 k-mesh, bands at 4 k-points) to 16 s (147 k-points, bands at 71 k-points) on 4 vCPUs, summing to 34 s.", "Our DFT code, HSE06 single point with band energies (8 atoms, 75 k-points, bands at 2 k-points): 79 s on 16 vCPUs (Intel Xeon).", "Our DFT code, r²SCAN DFPT Γ-point phonons, permittivity and Born charges with their ground state (8 atoms, 147 k-points, 8×8×8 k-mesh for the density and further k-points of its own for the field's response): 8.8 min on 4 vCPUs (Intel Xeon Platinum 8259CL).", "pydefect, finite-size charge corrections, 29 runs: 2 to 4 s each on 4 vCPUs (Intel Xeon), summing to 69 s.", "Its runs, timed or not, include those on the perfect crystal, and any on an element, but not those behind its hull of competing phases."]}}